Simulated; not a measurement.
{"formula": "CaMn2O4", "space_group": "Fddd", "property": "altermagnetism and spin splitting", "method": {"name": "r²SCAN+U (U = 1.7 eV on Mn)", "program": "dft", "known_error": "Its classing of a given order agreed with a second analysis for all 137 antiferromagnets in our tests, and r²SCAN overstated the largest splitting by 40% in the one metal that we set against photoemission (Yang et al., arXiv:2405.12575)."}, "notes": ["In the calculated order, spins are opposed in all of the Mn–Mn pairs at 2.85 Å and in none at 3.16 Å. The real crystal's pattern can be another.", "The remaining notes are on the crystal's structure and ground state.", "In our tests on oxides, the gap in r²SCAN with a U missed measured ones by 0.5 eV on average, and was about as often too wide as too narrow.", "r²SCAN+U can choose the wrong magnetic order, or give one to a crystal that really has none."], "structure": {"origin_choice": 2, "cell": {"a": 6.875, "b": 9.093, "c": 10.583}, "sites": [["Ca", "8a", 0.125, 0.125, 0.125], ["Mn", "16d", 0.5, 0.5, 0.5], ["O", "32h", 0.0234, 0.2909, 0.981]], "relaxed_in": "r²SCAN+U (U = 1.7 eV on Mn)", "starting_structure": "a calculated one from the Alexandria database"}, "values": {"is_altermagnet": true, "largest_spin_moment_within_a_sphere_μB": 3.3, "wave_type": "d", "mean_splitting_in_the_top_1_eV_of_filled_states_eV": 0.088, "mean_splitting_in_the_bottom_1_eV_of_empty_states_eV": 0.028, "largest_splitting_in_those_filled_states_eV": 0.341, "is_clearly_below_other_sorts_of_order": true, "best_other_order_less_best_altermagnet_meV_per_magnetic_atom": 2.3}, "measured": ["Measured on CaMn2O4 (orthorhombic, Pbcm): ordered moment 3.6 μB (for Mn, 4.2 K)."], "ground_state": {"method": "r²SCAN+U", "program": "dft", "energy_above_hull_meV_per_atom": 50, "magnetic_order": "antiferromagnetic"}, "notes_on_the_results": {"notes": ["It is an altermagnet, of d-wave type. No translation or inversion takes one spin's atoms to the other's, but a twofold rotation does. So the two spins' bands are split, with a sign that changes across two surfaces through Γ. Of the orders that were searched, the best that isn't an altermagnet lies 2.3 meV per Mn higher. That compares the best order of each sort on the structure and k-points of the search's rougher runs, and so leaves out what each gains by relaxing. An order that alternates from cell to cell is no altermagnet. For each of the 4 distinct ways to double the cell, the one that is most like this order was also run, with no atom moved from this order's own relaxed structure. The lowest of those, which alternates across the (001) planes, lies 2.9 meV per Mn higher. The energy that is given for the best other order counts the lowest of the doubled cells too.", "The splittings leave out spin–orbit coupling, and are between each band and the same band of the other spin at its k-point. A mean splitting is over a mesh of 1,009 k-points that is skewed to keep off the planes where symmetry allows no splitting. The largest splitting found in the top 1 eV of the filled states is 0.34 eV, between −0.62 and −0.28 eV from the valence top, at a point near k = (0.47, 0.68, 0.28). Bands are paired in order of energy, which understates a splitting where they cross. Here k is in the reciprocal axes of the conventional cell.", "The remaining notes are on the crystal's structure and ground state.", "The crystal lies 50 meV per atom above another structure of this formula, a measured one (COD 9012372) in space group Pbcm."]}, "run_times": {"this_property": ["r²SCAN+U single point with band energies (14 atoms, 256 k-points, bands at 504 k-points, spin-polarised): 49 s on 16 vCPUs (Intel Xeon).", "r²SCAN+U single point, 5 runs (spin-polarised): from 13 s to 61 s (both of those: 28 atoms, 108 k-points) on 16 vCPUs, summing to 2.0 min.", "Together these used 45 vCPU-minutes."]}}